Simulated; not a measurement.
{"formula": "Ca3BiP", "space_group": "Pmmn", "property": "effective masses", "method": {"name": "r²SCAN+rVV10 without spin–orbit coupling or phonons, as the bare bands' conductivity masses, averaged over each edge's carriers at 300 K", "program": "The DFT code and BoltzTraP2 26.3.1", "known_error": "Without spin–orbit coupling, masses in compounds of Tl, Pb, Bi, Po or At can be far off, and in our tests on two lead chalcogenides were about four times the measured ones or more."}, "notes": ["A carrier's mass is the harmonic mean over directions.", "The distance to the next band is the least at one k-point, among the states within 0.1 eV of the edge.", "Spin–orbit coupling on its heavy atoms can change the masses markedly.", "Coordinates of k are in the reciprocal axes of the conventional cell.", "The remaining notes are on the crystal's structure and ground state.", "The ground state's two gaps alone don't show whether spin–orbit coupling has inverted the bands.", "Without spin–orbit coupling, the gap in r²SCAN+rVV10 of a compound of Pb, Bi or Po can be far wider than the real one, as it is in PbTe and Bi₂Te₃.", "With spin–orbit coupling a gap in r²SCAN+rVV10 is usually too narrow, unless the bands are inverted, so it needn't be nearer the real one than the gap without."], "caution": "Some of these results are doubtful; see the notes after them.", "values": {"electron_mass_mₑ": 0.49, "electron_masses_by_direction_mₑ": {"along a": 0.32, "along c": 0.5, "along b": 0.95}, "electron_density_of_states_mass_mₑ": 0.52, "effective_density_of_conduction_states_at_300_K_per_cm3": 9.4e+18, "conduction_bottom_at": "Γ", "distance_to_the_next_conduction_band_eV": 0.61, "hole_mass_mₑ": 0.85, "hole_masses_by_direction_mₑ": {"along b": 0.34, "along a": 1.8, "along c": 23}, "hole_density_of_states_mass_mₑ": 1.8, "effective_density_of_valence_states_at_300_K_per_cm3": 5.9e+19, "valence_top_at": "Γ", "distance_to_the_next_valence_band_eV": 0.0}, "structure": {"origin_choice": 2, "cell": {"a": 4.54, "b": 7.121, "c": 9.041}, "sites": [["Ca", "2a", 0.25, 0.25, 0.0764], ["Ca", "4e", 0.25, 0.0077, 0.6569], ["Bi", "2b", 0.25, 0.75, 0.1525], ["P", "2a", 0.25, 0.25, 0.3957]], "relaxed_in": "r²SCAN+rVV10", "starting_structure": "a calculated one from the Alexandria database"}, "ground_state": {"method": "r²SCAN+rVV10", "program": "dft", "energy_above_hull_meV_per_atom": 16, "magnetic_order": "none"}, "notes_on_the_results": {"notes": ["With spin–orbit coupling the valence top is at the zone-boundary point k = (0, 0, 0.5), so the holes' masses may differ from these.", "The remaining notes are on the crystal's structure and ground state.", "The crystal lies 16 meV per atom above another structure of this formula, one from OQMD in space group Pnma."]}, "run_times": {"this_property": ["r²SCAN+rVV10 single point with band energies, 6 runs (10 atoms, 90 k-points): from 8 s (bands at 45 k-points) to 15 s (bands at 320 k-points) on 16 vCPUs (AMD EPYC), summing to 70 s.", "BoltzTraP2, band interpolation and Boltzmann transport (10 atoms, 6 bands, 743 irreducible k-points): 27 s on 4 vCPUs (AMD EPYC).", "Together these used 20 vCPU-minutes."]}}